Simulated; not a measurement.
{"formula": "Cs2SO4", "space_group": "Pnma", "property": "relaxed structure and ground state", "method": {"name": "revPBE+D3", "program": "dft", "in_general": "The crystal is relaxed with density functional theory in a plane-wave PAW code, using revPBE+D3, with spin. That is revPBE, a GGA functional, with the D3(BJ) correction for dispersion forces. DFT starts from a learned potential's guess (PET-MAD or PET-OMat) where that lies near the starting structure, and from the starting structure too where the guess goes far. A few collinear magnetic orders are tried wherever a moment survives, and the relaxation keeps the starting symmetry unless such an order lowers it. All this is at 0 K, for perfectly ordered crystals, without zero-point energy, spin–orbit coupling or a Hubbard U."}, "structure": {"cell": {"a": 8.425, "b": 6.352, "c": 11.162}, "sites": [["Cs", "4c", 0.009, 0.25, 0.198], ["Cs", "4c", 0.3264, 0.25, 0.9103], ["S", "4c", 0.2609, 0.25, 0.5831], ["O", "4c", 0.2032, 0.25, 0.455], ["O", "4c", 0.4388, 0.25, 0.5867], ["O", "8d", 0.1983, 0.0564, 0.6452]], "relaxed_in": "revPBE+D3", "starting_structure": "a measured one from the Crystallography Open Database", "before_relaxation": {"space_group": "Pnma", "cell": {"a": 8.239, "b": 6.256, "c": 10.937}, "sites": [["Cs", "4c", 0.0112, 0.25, 0.2015], ["Cs", "4c", 0.323, 0.25, 0.9094], ["S", "4c", 0.2594, 0.25, 0.5827], ["O", "4c", 0.2023, 0.25, 0.4546], ["O", "4c", 0.4374, 0.25, 0.5867], ["O", "8d", 0.1961, 0.0576, 0.6446]]}}, "values": {"volume_Å3_per_atom": 21.33, "density_g_per_cm3": 4.02, "formation_energy_eV_per_atom": -1.889, "band_gap_eV": 5.27, "least_direct_gap_eV": 5.27, "magnetic_order": "none"}, "measured": ["Measured at an unlisted temperature: a = 8.239 Å, b = 6.256 Å and c = 10.937 Å (Weber et al., Journal of Physics: Condensed Matter 1, 8543, 1989; COD 1530987). The relaxed volume is 6.0% larger. In the measured cell, the relaxed fractional coordinates put every atom within 0.05 Å of its measured place."], "notes_on_the_results": {"notes": ["Relaxed Cs₂SO₄: space group Pnma, 28 atoms in the primitive cell, 21.33 Å³ per atom, 4.02 g/cm³", "Neighbours: Cs1 has 9 O at 3.09 to 3.44 Å. Cs2 has 11 O at 3.22 to 3.73 Å [2 more O at 4.35 Å]. S has 4 O (1 at 1.50 and 3 at 1.51 Å). O1 has 1 S at 1.51 Å and 5 Cs at 3.09 to 3.51 Å. O2 has 1 S at 1.50 Å and 5 Cs at 3.23 to 3.73 Å. O3 has 1 S at 1.51 Å and 5 Cs at 3.15 to 3.42 Å. The shortest Cs–S distance is 3.66 Å.", "Formation energy: −1.889 eV per atom, from bcc Cs (space group Im-3m), orthorhombic S₈ (space group Fddd) and O₂ molecules.", "Magnetism: no moments survive from a start with parallel spins.", "Band gap (revPBE+D3): 5.27 eV, direct, at Γ. The valence bands are as high at a point near k = (0, 0.27, 0), to within 0.01 eV. Here k is in the reciprocal axes of the conventional cell."]}, "run_times": {"this_calculation": ["revPBE+D3 single point, 2 runs (28 atoms): 32 s (72 k-points) and 65 s (24 k-points, spin-polarised) on 4 vCPUs.", "revPBE+D3 relaxation (28 atoms, 24 k-points, 7 steps): 47 s on 16 vCPUs (AMD EPYC).", "revPBE+D3 single point with band energies (28 atoms, 18 k-points, bands at 55 k-points): 14 s on 16 vCPUs (AMD EPYC).", "revPBE+D3 single point with band energies (28 atoms, 18 k-points, bands at 11 k-points): 19 s on 4 vCPUs (AMD EPYC).", "s-dftd3, D3 dispersion energies at several volumes (28 atoms): 1 s on 4 vCPUs (AMD EPYC).", "Together these used 24 vCPU-minutes."]}}